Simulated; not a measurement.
{"formula": "BaY3F11", "space_group": "Pmma", "property": "refractive index and optical absorption", "method": {"name": "r²SCAN by independent particles, moved to HSE06's gap, without excitons, local fields, phonons or spin–orbit coupling", "program": "dft", "known_error": "In our tests on 54 crystals with direct gaps over 1.2 eV, it missed the refractive index measured below the gap by 3% on average, while Abbe numbers were about a quarter too high, and absorption near the edge was often only half the measured."}, "notes": ["The onsets rest on HSE06's gap, which is too narrow in such halides, and leave out excitons, which lower a real edge and so take back part of that error. In our tests on five, that gap lay from 1.5 eV under the measured edge of absorption to 0.3 above it.", "The remaining notes are on the crystal's structure and ground state.", "The gap of a halide in r²SCAN is typically 25 to 35% too narrow, by our tests."], "structure": {"cell": {"a": 8.695, "b": 4.372, "c": 16.075}, "sites": [["Ba", "2e", 0.25, 0, 0.4852], ["Y", "2a", 0, 0, 0], ["Y", "4i", 0.0006, 0, 0.27], ["F", "2b", 0, 0.5, 0], ["F", "2e", 0.25, 0, 0.2895], ["F", "2e", 0.25, 0, 0.7336], ["F", "2e", 0.25, 0, 0.989], ["F", "2f", 0.25, 0.5, 0.4217], ["F", "4i", 0.0217, 0, 0.1348], ["F", "4i", 0.0247, 0, 0.596], ["F", "4j", 0.0069, 0.5, 0.7351]], "relaxed_in": "r²SCAN", "starting_structure": "a calculated one from the Alexandria database"}, "values": {"refractive_index_at_long_wavelengths": 1.4, "electronic_permittivity": 1.95, "refractive_index_at_589_nm": 1.4, "refractive_index_at_589_nm_by_polarisation": {"along a": 1.4, "along b": 1.41, "along c": 1.4}, "birefringence_at_long_wavelengths": 0.009, "birefringence_at_589_nm": 0.01, "abbe_number": 87, "onset_of_direct_absorption_at_1_per_μm_eV": 8.1, "onset_above_band_gap_eV": 0.36, "onset_of_direct_absorption_at_10_per_μm_eV": 9.53, "direct_absorption_at_589_nm_per_μm": 0, "efficiency_of_an_ideal_solar_cell_0.5_μm_thick_by_direct_absorption_percent": 0.0}, "ground_state": {"method": "r²SCAN", "program": "dft", "energy_above_hull_meV_per_atom": 150, "magnetic_order": "none"}, "notes_on_the_results": {"notes": ["Every transition is moved up by 1.21 eV, which makes the least direct gap 7.86 eV, as in HSE06. The band gap in HSE06 is 7.74 eV, and without phonons nothing is absorbed between the two.", "The transition across r²SCAN's least direct gap, at Γ, is forbidden or nearly so: its Kane energy 2|p|²/m is under 0.01 eV. The first transition at that point whose mean Kane energy is 1 eV or more lies 1.46 eV higher.", "Some polarisation reaches 1 per μm at 7.96 eV, and at 8.44 eV all of them do, a spread of 0.48 eV. By axis, it is first reached at 8.18 eV along a, 7.96 eV along b and 8.44 eV along c. In between, the strongest absorption falls back to 1.7 per μm, at 8.36 eV.", "Up to 15 eV, the mean ε₂, smoothed by 0.1 eV, has peaks of 2.9 at 11.2 eV and 2.3 at 13.6 eV.", "The remaining notes are on the crystal's structure and ground state.", "Another structure of this formula, one from the Materials Project in space group P-1, lies 102 meV per atom below the crystal."]}, "run_times": {"this_property": ["HSE06 single point with band energies (30 atoms, 18 k-points, bands at 7 k-points): 35 s on 32 vCPUs (Intel Xeon).", "r²SCAN single point with independent-particle optics (30 atoms, 30 k-points, 295 bands, k·p interpolation between the k-points): 3.6 min on 4 vCPUs (Intel Xeon).", "r²SCAN single point with independent-particle optics (30 atoms, 30 k-points, 1 k-point for the optics, 124 empty bands): 63 s on 4 vCPUs (Intel Xeon).", "Together these used 37 vCPU-minutes."]}}